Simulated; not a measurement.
{"formula": "Na2Mg3(SO4)3(OH)2·4H2O", "space_group": "Cmc2_1", "property": "a calculation that gave no result", "of": {"calculation": "Bader's analysis"}, "method": {"name": "Bader's analysis, for the crystal as relaxed in r²SCAN", "program": "dft"}, "notes": ["The remaining notes are on the crystal's structure and ground state.", "The gap in r²SCAN is typically 20 to 30% too narrow, by our tests."], "caution": "The crystal's structure or ground state is in some doubt; see the notes after the results.", "structure": {"cell": {"a": 20.384, "b": 7.267, "c": 9.848}, "sites": [["Na", "8b", 0.2826, 0.2183, 0.0443], ["Mg", "4a", 0, 0.2034, 0.2249], ["Mg", "8b", 0.0756, 0.4549, 0.5081], ["H", "4a", 0, 0.1917, 0.4705], ["H", "4a", 0, 0.4606, 0.7185], ["H", "8b", 0.0947, 0.0977, 0.6287], ["H", "8b", 0.1579, 0.1028, 0.9471], ["H", "8b", 0.1003, 0.2608, 0.7261], ["H", "8b", 0.206, -0.0112, 0.859], ["S", "4a", 0, 0.1848, 0.904], ["S", "8b", 0.1545, 0.2976, 0.2334], ["O", "4a", 0, 0.0651, 0.7855], ["O", "4a", 0, 0.076, 0.0302], ["O", "4a", 0, 0.3058, 0.4195], ["O", "4a", 0, 0.4609, 0.1396], ["O", "8b", 0.0594, 0.3044, 0.898], ["O", "8b", 0.1006, 0.1631, 0.2147], ["O", "8b", 0.1073, 0.2265, 0.6315], ["O", "8b", 0.1534, 0.4314, 0.1195], ["O", "8b", 0.1454, 0.3949, 0.3648], ["O", "8b", 0.1986, 0.0353, 0.9507], ["O", "8b", 0.218, 0.2021, 0.2355]], "relaxed_in": "r²SCAN", "starting_structure": "a calculated one from the Materials Project"}, "ground_state": {"method": "r²SCAN", "program": "dft", "energy_above_hull_meV_per_atom": 9, "magnetic_order": "none"}, "notes_on_the_results": {"notes": ["The DFT code has no result, since this run didn't finish.", "The remaining notes are on the crystal's structure and ground state.", "The crystal's relaxation moved far from the starting structure."]}, "run_times": {"this_calculation": ["r²SCAN single point with Bader charges, stopped by an error, 3 runs (72 atoms, 72 k-points): 16 to 22 min each on 16 vCPUs (AMD EPYC), summing to 55 min."]}}